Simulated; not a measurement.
{"material": "ScPd₃ on Si(111)", "family": "metallic compounds on silicon and germanium", "design": {"semiconductor": "Si", "face": "(111)", "contact": "ScPd3"}, "name": "ScPd₃ on Si(111)", "semiconductor": "Si", "semiconductor_face": "(111)", "contact": "ScPd3", "contact_structure": "relaxed from COD 1523568", "contact_space_group": "Pm-3m", "spin": "none, so any magnetic order is left out", "terminating_element": null, "segregated_element": null, "method": "Periodic cells of alternating semiconductor and contact, each with two interfaces and its own orientation of the contact, which takes the strain. The learned potential PET-MAD chose each cell's endings and arrangement. Our DFT code then relaxed all but the semiconductor's middle in r²SCAN (PAW, 480 eV). A barrier joins r²SCAN's Fermi level to the bulk's HSE06 band edges through the electrostatic potential in that middle, with spin–orbit coupling in the valence edge. It and the interface energy are means of the cell's two interfaces. The interface energy is against the bulk semiconductor and the strained contact, whose strain energy is the learned potential's, at the chemical potentials given, and against the pure element for any added atoms. A relaxation has settled once its forces are under 0.12 eV/Å and the next step promises under 0.03 eV, or once they are under 0.35 eV/Å and two steps have gained under 0.03 eV.", "check_against_measurements": {"summary": "This method failed its comparison with measurements on such contacts. Against published barriers of 12 compound contacts on Si and Ge, half of them sputtered nitrides and most with one reading, it was 0.30 eV off (root mean square). The difference between two contacts was 0.36 eV off, which is worse than the 0.26 eV of predicting none, and had the right sign in only 7 of 18 pairs that differ by 0.2 eV or more. Three of the nitrides, including the worst miss, had an amorphous layer at the interface, which the calculation lacks, but it fails without them too. SiGe and interface energies are unchecked. So these values are this method's, and aren't known to be a real contact's.", "properties": {}}, "notes": ["every interface is clean and at 0 K; the search lets the outer 3 to 4 Å of each crystal mix, which for a reactive metal can take up most or all of the contact, as that may be only 11 Å thick", "the search is short and can miss the lowest arrangement, and the barriers have no image lowering or band bending", "the k-mesh is shifted to leave out the zone's centre, so states at a band's very edge aren't sampled; a negative barrier means that the Fermi level lies in the band, and its size is rough", "VASP supplied the band edges' small steps from the k-mesh to the true extrema, and the spin–orbit shift"], "caution": "Some of these results are doubtful; see the notes after them.", "electron_barrier_eV": 0.52, "hole_barrier_eV": 0.6, "hse06_band_gap_eV": 1.12, "interface_energy_J_per_m2": 0.13, "values_are": "means over the cells", "cells_without_a_result": 0, "barrier_standard_error_eV": 0.1, "barrier_standard_error_is": "from these cells' scatter", "chemical_potentials_against_the_elements_eV": {"Si": 0.0, "Sc": -1.77, "Pd": -0.59}, "cells": [{"contact_face": "(110)", "contact_strains_percent": [5.9, -5.1], "area_angstrom2": 89.7, "formula": "Pd59Sc17Si98", "electron_barrier_eV": 0.67, "hole_barrier_eV": 0.45, "interface_energy_J_per_m2": -0.07, "depth_of_the_deepest_atom_whose_bonding_differs_from_the_bulks_angstrom": 3.9, "k_mesh": [4, 2, 1], "largest_force_eV_per_angstrom": 0.094, "relaxation_settled": true, "thickest_mixed_layer_angstrom": 2.8, "contact_atoms": 76, "contact_atoms_over_3.6_angstrom_from_the_semiconductors": 28, "structure_from_the_learned_potential": {"lattice_angstrom": [[0.0, 6.662, 0.0], [-13.463, -3.331, 0.0], [5.086, 0.713, 34.722]], "species": ["Pd", "Pd", "Pd", "Pd", "Pd", "Pd", "Pd", "Pd", "Sc", "Sc", "Pd", "Pd", "Sc", "Pd", "Sc", "Si", "Si", "Si", "Pd", "Pd", "Pd", "Pd", "Pd", "Pd", "Pd", "Si", "Si", "Si", "Si", "Pd", "Pd", "Pd", "Pd", "Si", "Si", "Si", "Si", "Si", "Si", "Si", "Si", "Si", "Si", "Si", "Si", "Si", "Si", "Si", "Si", "Si", "Si", "Si", "Si", "Si", "Si", "Si", "Si", "Si", "Si", "Si", "Si", "Si", "Si", "Si", "Si", "Si", "Si", "Si", "Si", "Si", "Si", "Si", "Si", "Si", "Si", "Si", "Si", "Si", "Si", "Si", "Si", "Si", "Si", "Si", "Si", "Si", "Si", "Si", "Si", "Si", "Si", "Si", "Si", "Si", "Si", "Si", "Si", "Si", "Si", "Si", "Si", "Si", "Si", "Si", "Si", "Si", "Si", "Si", "Si", "Si", "Si", "Si", "Si", "Si", "Si", "Si", "Si", "Pd", "Pd", "Sc", "Si", "Si", "Pd", "Si", "Si", "Pd", "Pd", "Pd", "Pd", "Pd", "Pd", "Si", "Si", "Si", "Pd", "Pd", "Pd", "Pd", "Sc", "Sc", "Sc", "Sc", "Pd", "Pd", "Pd", "Pd", "Pd", "Pd", "Pd", "Pd", "Pd", "Pd", "Pd", "Pd", "Sc", "Sc", "Sc", "Sc", "Pd", "Pd", "Pd", "Pd", "Pd", "Pd", "Pd", "Pd", "Pd", "Pd", "Pd", "Pd", "Sc", "Sc", "Sc", "Sc"], "cartesian_positions_angstrom": [[-0.525, -0.211, -14.678], [-2.258, 1.954, -14.606], [-7.268, 1.554, -14.535], [-12.329, 1.114, -14.497], [-5.573, -0.543, -14.475], [-8.998, 3.635, -14.445], [-3.882, 4.025, -14.453], [-10.689, -1.027, -14.318], [-8.0, -0.672, -13.214], [-1.247, 4.098, -13.168], [-6.461, 3.856, -13.105], [-3.056, -0.315, -13.148], [-4.812, 1.706, -13.052], [-9.837, 1.346, -13.069], [-11.792, -3.235, -12.863], [-1.084, 0.991, -12.801], [-11.814, 0.116, -12.417], [-9.005, 3.37, -12.054], [-7.216, 1.736, -11.651], [-3.614, 4.336, -11.534], [-10.014, -1.07, -11.367], [-5.876, -0.768, -11.4], [-2.697, 1.865, -11.274], [-13.309, -1.241, -11.191], [-1.235, -0.455, -10.778], [-5.561, 3.306, -10.702], [-3.751, -0.116, -10.574], [-7.947, -0.073, -10.353], [-1.52, 3.826, -10.341], [-12.526, 1.191, -10.346], [-9.724, 1.706, -10.257], [-7.876, 4.1, -10.12], [-11.567, -2.892, -9.939], [-11.534, 0.035, -8.431], [-13.497, 3.292, -8.518], [-9.645, 3.326, -8.349], [-5.76, 3.337, -8.302], [-3.837, 0.015, -8.223], [-1.894, 3.354, -8.11], [-7.7, 0.007, -8.061], [-9.662, 1.125, -7.468], [-13.407, 1.157, -7.46], [-1.874, 1.091, -7.489], [-11.574, -2.163, -7.524], [-5.753, 1.139, -7.451], [-7.709, 4.411, -7.455], [-3.857, 4.459, -7.446], [-7.693, 4.442, -5.104], [-3.846, 4.442, -5.104], [-5.77, 1.11, -5.104], [0.0, 4.442, -5.104], [-1.923, 1.11, -5.104], [-9.616, 1.11, -5.104], [-11.539, -2.221, -5.104], [-5.77, -1.11, -4.318], [-1.923, 5.552, -4.318], [-3.846, 2.221, -4.318], [-11.539, 2.221, -4.318], [0.0, 2.221, -4.318], [-7.693, 2.221, -4.318], [-9.616, -1.11, -4.318], [-5.77, -1.11, -1.963], [-1.923, 5.552, -1.963], [-3.846, 2.221, -1.963], [-11.539, 2.221, -1.963], [0.0, 2.221, -1.963], [-7.693, 2.221, -1.963], [-9.616, -1.11, -1.963], [-3.846, 0.0, -1.178], [0.0, 6.662, -1.178], [-1.923, 3.331, -1.178], [-9.616, 3.331, -1.178], [-11.539, 0.0, -1.178], [-5.77, 3.331, -1.178], [-7.693, 0.0, -1.178], [-3.846, 0.0, 1.178], [0.0, 6.662, 1.178], [-1.923, 3.331, 1.178], [-9.616, 3.331, 1.178], [-11.539, 0.0, 1.178], [-5.77, 3.331, 1.178], [-7.693, 0.0, 1.178], [-1.923, 1.11, 1.963], [-11.539, -2.221, 1.963], [0.0, 4.442, 1.963], [-7.693, 4.442, 1.963], [-9.616, 1.11, 1.963], [-3.846, 4.442, 1.963], [-5.77, 1.11, 1.963], [-1.923, 1.11, 4.318], [-11.539, -2.221, 4.318], [0.0, 4.442, 4.318], [-7.693, 4.442, 4.318], [-9.616, 1.11, 4.318], [-3.846, 4.442, 4.318], [-5.77, 1.11, 4.318], [0.0, 2.221, 5.104], [-9.616, -1.11, 5.104], [-11.539, 2.221, 5.104], [-5.77, -1.11, 5.104], [-7.693, 2.221, 5.104], [-1.923, 5.552, 5.104], [-3.846, 2.221, 5.104], [-9.621, -1.149, 7.428], [-11.621, 2.218, 7.416], [-13.438, -1.145, 7.479], [-7.744, 2.187, 7.514], [-1.947, 5.607, 7.423], [-3.855, 2.184, 7.511], [-5.746, -1.11, 7.553], [-1.906, 3.372, 8.169], [-11.468, 0.024, 8.237], [-5.808, 3.3, 8.297], [-7.746, -0.056, 8.326], [-9.736, 3.302, 8.283], [-0.047, -0.046, 8.406], [-3.813, -0.016, 8.412], [-10.741, 1.426, 10.124], [-2.384, -0.116, 10.328], [-13.202, -0.998, 10.251], [-1.881, 4.252, 10.356], [-10.898, 3.863, 10.333], [-6.76, -1.034, 10.533], [-8.69, 0.362, 10.619], [-6.017, 3.288, 10.664], [-13.173, 2.544, 10.738], [-8.763, 3.657, 11.46], [-4.096, 4.528, 11.472], [-10.569, -0.856, 11.676], [-2.258, 2.421, 11.79], [-6.973, 1.517, 11.884], [-12.006, 1.002, 12.238], [-5.369, -0.314, 12.333], [-0.907, 0.565, 12.308], [-9.688, 1.526, 12.953], [-6.42, 4.118, 13.053], [-3.127, 0.035, 13.188], [-13.117, -0.901, 13.179], [-1.387, 4.557, 13.214], [-11.401, 3.64, 13.205], [-4.595, 2.261, 13.269], [-8.202, -0.668, 13.304], [-8.958, 3.821, 14.503], [-3.856, 4.376, 14.618], [-10.61, -0.702, 14.574], [-12.286, 1.408, 14.595], [-2.169, 2.272, 14.638], [-0.511, 0.136, 14.635], [-7.234, 1.813, 14.628], [-5.608, -0.257, 14.687], [-11.442, 3.674, 15.961], [-8.08, -0.503, 16.04], [-1.347, 4.534, 16.01], [-4.703, 2.034, 16.022], [-9.728, 1.58, 15.941], [-6.414, 4.072, 16.028], [-13.126, -0.897, 16.069], [-3.034, -0.041, 16.051], [-7.218, 1.808, 17.43], [-3.869, 4.313, 17.437], [-10.606, -0.714, 17.36], [-0.499, 0.152, 17.424], [-8.935, 3.861, 17.315], [-5.548, -0.268, 17.512], [-12.276, 1.383, 17.402], [-2.181, 2.237, 17.418], [-9.758, 1.564, 18.763], [-6.38, 4.114, 18.892], [-13.128, -0.887, 18.846], [-3.024, -0.056, 18.828], [-8.053, -0.492, 18.843], [-4.694, 2.03, 18.808], [-11.488, 3.633, 18.746], [-1.317, 4.537, 18.815]]}, "structure_relaxed_in_r2scan": {"lattice_angstrom": [[0.0, 6.662, 0.0], [-13.463, -3.331, 0.0], [5.103, 0.733, 34.659]], "species": ["Pd", "Pd", "Pd", "Pd", "Pd", "Pd", "Pd", "Pd", "Sc", "Sc", "Pd", "Pd", "Sc", "Pd", "Sc", "Si", "Si", "Si", "Pd", "Pd", "Pd", "Pd", "Pd", "Pd", "Pd", "Si", "Si", "Si", "Si", "Pd", "Pd", "Pd", "Pd", "Si", "Si", "Si", "Si", "Si", "Si", "Si", "Si", "Si", "Si", "Si", "Si", "Si", "Si", "Si", "Si", "Si", "Si", "Si", "Si", "Si", "Si", "Si", "Si", "Si", "Si", "Si", "Si", "Si", "Si", "Si", "Si", "Si", "Si", "Si", "Si", "Si", "Si", "Si", "Si", "Si", "Si", "Si", "Si", "Si", "Si", "Si", "Si", "Si", "Si", "Si", "Si", "Si", "Si", "Si", "Si", "Si", "Si", "Si", "Si", "Si", "Si", "Si", "Si", "Si", "Si", "Si", "Si", "Si", "Si", "Si", "Si", "Si", "Si", "Si", "Si", "Si", "Si", "Si", "Si", "Si", "Si", "Si", "Si", "Pd", "Pd", "Sc", "Si", "Si", "Pd", "Si", "Si", "Pd", "Pd", "Pd", "Pd", "Pd", "Pd", "Si", "Si", "Si", "Pd", "Pd", "Pd", "Pd", "Sc", "Sc", "Sc", "Sc", "Pd", "Pd", "Pd", "Pd", "Pd", "Pd", "Pd", "Pd", "Pd", "Pd", "Pd", "Pd", "Sc", "Sc", "Sc", "Sc", "Pd", "Pd", "Pd", "Pd", "Pd", "Pd", "Pd", "Pd", "Pd", "Pd", "Pd", "Pd", "Sc", "Sc", "Sc", "Sc"], "cartesian_positions_angstrom": [[-0.543, -0.221, -14.636], [-2.255, 1.935, -14.582], [-7.296, 1.557, -14.484], [-12.35, 1.098, -14.48], [-5.576, -0.56, -14.438], [-9.036, 3.624, -14.396], [-3.899, 4.0, -14.397], [-10.697, -1.003, -14.349], [-8.008, -0.667, -13.189], [-1.266, 4.04, -13.154], [-6.477, 3.848, -13.071], [-3.05, -0.356, -13.133], [-4.825, 1.687, -13.029], [-9.868, 1.336, -13.006], [-11.764, -3.197, -12.937], [-1.094, 0.972, -12.773], [-11.856, 0.055, -12.438], [-8.995, 3.356, -12.02], [-7.225, 1.701, -11.629], [-3.627, 4.314, -11.478], [-10.036, -1.072, -11.354], [-5.88, -0.769, -11.373], [-2.698, 1.849, -11.284], [-13.304, -1.305, -11.167], [-1.227, -0.506, -10.757], [-5.596, 3.325, -10.699], [-3.728, -0.127, -10.584], [-7.972, -0.123, -10.354], [-1.494, 3.767, -10.351], [-12.478, 1.137, -10.362], [-9.69, 1.67, -10.201], [-7.897, 4.094, -10.094], [-11.536, -2.95, -9.938], [-11.545, 0.071, -8.369], [-13.497, 3.32, -8.51], [-9.648, 3.351, -8.308], [-5.757, 3.361, -8.302], [-3.842, 0.034, -8.23], [-1.887, 3.373, -8.105], [-7.706, 0.041, -8.058], [-9.666, 1.152, -7.454], [-13.414, 1.193, -7.448], [-1.876, 1.107, -7.495], [-11.594, -2.154, -7.543], [-5.755, 1.158, -7.463], [-7.714, 4.436, -7.456], [-3.853, 4.472, -7.453], [-7.693, 4.442, -5.104], [-3.846, 4.442, -5.104], [-5.77, 1.11, -5.104], [0.0, 4.442, -5.104], [-1.923, 1.11, -5.104], [-9.616, 1.11, -5.104], [-11.539, -2.221, -5.104], [-5.77, -1.11, -4.318], [-1.923, 5.552, -4.318], [-3.846, 2.221, -4.318], [-11.539, 2.221, -4.318], [0.0, 2.221, -4.318], [-7.693, 2.221, -4.318], [-9.616, -1.11, -4.318], [-5.77, -1.11, -1.963], [-1.923, 5.552, -1.963], [-3.846, 2.221, -1.963], [-11.539, 2.221, -1.963], [0.0, 2.221, -1.963], [-7.693, 2.221, -1.963], [-9.616, -1.11, -1.963], [-3.846, 0.0, -1.178], [0.0, 6.662, -1.178], [-1.923, 3.331, -1.178], [-9.616, 3.331, -1.178], [-11.539, 0.0, -1.178], [-5.77, 3.331, -1.178], [-7.693, 0.0, -1.178], [-3.846, 0.0, 1.178], [0.0, 6.662, 1.178], [-1.923, 3.331, 1.178], [-9.616, 3.331, 1.178], [-11.539, 0.0, 1.178], [-5.77, 3.331, 1.178], [-7.693, 0.0, 1.178], [-1.923, 1.11, 1.963], [-11.539, -2.221, 1.963], [0.0, 4.442, 1.963], [-7.693, 4.442, 1.963], [-9.616, 1.11, 1.963], [-3.846, 4.442, 1.963], [-5.77, 1.11, 1.963], [-1.923, 1.11, 4.318], [-11.539, -2.221, 4.318], [0.0, 4.442, 4.318], [-7.693, 4.442, 4.318], [-9.616, 1.11, 4.318], [-3.846, 4.442, 4.318], [-5.77, 1.11, 4.318], [0.0, 2.221, 5.104], [-9.616, -1.11, 5.104], [-11.539, 2.221, 5.104], [-5.77, -1.11, 5.104], [-7.693, 2.221, 5.104], [-1.923, 5.552, 5.104], [-3.846, 2.221, 5.104], [-9.633, -1.143, 7.434], [-11.612, 2.235, 7.408], [-13.447, -1.136, 7.483], [-7.74, 2.187, 7.52], [-1.945, 5.597, 7.399], [-3.842, 2.153, 7.512], [-5.748, -1.13, 7.564], [-1.916, 3.38, 8.164], [-11.467, 0.039, 8.26], [-5.782, 3.267, 8.295], [-7.754, -0.057, 8.332], [-9.723, 3.308, 8.266], [-0.048, -0.065, 8.365], [-3.798, -0.05, 8.405], [-10.747, 1.429, 10.161], [-2.474, -0.109, 10.419], [-13.226, -1.06, 10.243], [-1.878, 4.271, 10.36], [-10.853, 3.829, 10.371], [-6.771, -1.016, 10.556], [-8.684, 0.381, 10.619], [-6.054, 3.327, 10.654], [-13.234, 2.481, 10.706], [-8.716, 3.696, 11.494], [-4.117, 4.522, 11.474], [-10.563, -0.868, 11.661], [-2.272, 2.442, 11.814], [-6.981, 1.552, 11.891], [-12.016, 0.989, 12.233], [-5.333, -0.257, 12.292], [-0.917, 0.574, 12.299], [-9.678, 1.538, 12.948], [-6.384, 4.131, 13.07], [-3.121, 0.042, 13.217], [-13.123, -0.905, 13.191], [-1.395, 4.558, 13.236], [-11.406, 3.647, 13.207], [-4.598, 2.267, 13.272], [-8.18, -0.649, 13.281], [-8.958, 3.828, 14.489], [-3.844, 4.393, 14.634], [-10.605, -0.695, 14.548], [-12.281, 1.408, 14.583], [-2.172, 2.279, 14.65], [-0.526, 0.14, 14.627], [-7.23, 1.838, 14.608], [-5.6, -0.238, 14.65], [-11.446, 3.679, 15.935], [-8.077, -0.488, 15.994], [-1.335, 4.538, 15.995], [-4.702, 2.036, 16.006], [-9.728, 1.596, 15.932], [-6.395, 4.097, 16.026], [-13.134, -0.891, 16.066], [-3.035, -0.038, 16.065], [-7.218, 1.81, 17.404], [-3.864, 4.314, 17.441], [-10.606, -0.703, 17.323], [-0.493, 0.161, 17.406], [-8.927, 3.873, 17.301], [-5.546, -0.268, 17.472], [-12.271, 1.383, 17.388], [-2.175, 2.24, 17.416], [-9.753, 1.575, 18.746], [-6.388, 4.118, 18.849], [-13.122, -0.885, 18.834], [-3.022, -0.055, 18.816], [-8.073, -0.487, 18.741], [-4.686, 2.037, 18.779], [-11.482, 3.647, 18.696], [-1.305, 4.546, 18.774]]}}, {"contact_face": "(111)", "contact_strains_percent": [4.6, 4.6], "area_angstrom2": 89.7, "formula": "Pd57Sc19Si118", "electron_barrier_eV": 0.55, "hole_barrier_eV": 0.57, "interface_energy_J_per_m2": 0.02, "k_mesh": [4, 4, 1], "largest_force_eV_per_angstrom": 0.023, "relaxation_settled": true, "thickest_mixed_layer_angstrom": 3.0, "contact_atoms": 76, "contact_atoms_over_3.6_angstrom_from_the_semiconductors": 29, "structure_from_the_learned_potential": {"lattice_angstrom": [[-1.923, 9.993, 0.0], [-7.693, -6.662, 0.0], [0.134, 5.733, 40.112]], "species": ["Sc", "Sc", "Sc", "Pd", "Pd", "Pd", "Pd", "Pd", "Pd", "Pd", "Pd", "Pd", "Si", "Si", "Sc", "Pd", "Sc", "Pd", "Sc", "Pd", "Pd", "Pd", "Pd", "Pd", "Si", "Si", "Pd", "Si", "Si", "Si", "Pd", "Sc", "Pd", "Si", "Si", "Si", "Si", "Si", "Si", "Si", "Si", "Si", "Si", "Si", "Si", "Si", "Si", "Si", "Si", "Si", "Si", "Si", "Si", "Si", "Si", "Si", "Si", "Si", "Si", "Si", "Si", "Si", "Si", "Si", "Si", "Si", "Si", "Si", "Si", "Si", "Si", "Si", "Si", "Si", "Si", "Si", "Si", "Si", "Si", "Si", "Si", "Si", "Si", "Si", "Si", "Si", "Si", "Si", "Si", "Si", "Si", "Si", "Si", "Si", "Si", "Si", "Si", "Si", "Si", "Si", "Si", "Si", "Si", "Si", "Si", "Si", "Si", "Si", "Si", "Si", "Si", "Si", "Si", "Si", "Si", "Si", "Si", "Si", "Si", "Si", "Si", "Si", "Si", "Si", "Si", "Si", "Si", "Si", "Si", "Si", "Si", "Si", "Si", "Si", "Si", "Si", "Si", "Si", "Pd", "Pd", "Si", "Si", "Si", "Pd", "Pd", "Pd", "Pd", "Sc", "Pd", "Pd", "Sc", "Pd", "Sc", "Pd", "Pd", "Si", "Si", "Si", "Pd", "Pd", "Pd", "Pd", "Pd", "Pd", "Pd", "Pd", "Pd", "Sc", "Sc", "Sc", "Pd", "Pd", "Pd", "Sc", "Sc", "Sc", "Pd", "Pd", "Pd", "Pd", "Pd", "Pd", "Pd", "Pd", "Pd", "Sc", "Sc", "Sc", "Pd", "Pd", "Pd", "Pd", "Pd", "Pd"], "cartesian_positions_angstrom": [[-5.417, -1.254, -17.884], [-9.185, 3.272, -17.88], [-3.412, 4.314, -17.764], [-2.519, -0.565, -17.866], [-2.426, 7.103, -17.807], [-7.327, 1.02, -17.782], [-6.35, -3.972, -17.771], [-5.338, 6.566, -17.762], [-6.342, 3.825, -17.749], [-4.398, 1.546, -17.757], [-1.502, 2.145, -17.663], [-8.269, -1.781, -17.653], [-3.27, 8.471, -16.028], [-7.081, 2.497, -15.822], [-6.705, 5.487, -15.636], [-3.739, -1.628, -15.577], [-8.514, -0.09, -15.601], [-5.718, 0.424, -15.546], [-2.688, 1.045, -15.584], [-4.792, 3.163, -15.498], [-3.677, 6.232, -15.442], [-6.698, -2.436, -15.394], [-9.455, 3.411, -15.235], [-1.703, 3.65, -15.205], [-7.611, -4.38, -14.154], [-5.388, -1.235, -13.86], [-7.296, 3.508, -13.658], [-3.423, 3.069, -13.574], [-2.501, 5.284, -13.572], [-2.992, -2.552, -13.499], [-4.994, 5.033, -13.371], [-5.665, 1.455, -13.036], [-5.489, -3.543, -13.022], [-7.703, -4.444, -11.634], [-2.038, -1.298, -11.569], [-7.739, 2.328, -11.534], [-5.749, -1.132, -11.461], [-1.948, 5.599, -11.323], [-3.75, 2.31, -11.291], [-5.768, 5.534, -11.205], [-0.106, -0.016, -10.796], [-7.678, 0.086, -10.725], [-3.809, -0.012, -10.678], [-1.805, 3.377, -10.573], [-5.843, -3.357, -10.534], [-5.813, 3.299, -10.515], [-3.856, 6.656, -10.432], [-0.033, -0.009, -8.364], [-7.666, 0.019, -8.319], [-3.84, 0.008, -8.288], [-1.888, 3.321, -8.224], [-5.781, -3.328, -8.191], [-5.762, 3.31, -8.18], [-3.823, 6.668, -8.129], [-7.723, 4.416, -7.482], [-1.885, 7.794, -7.47], [-1.913, 1.094, -7.471], [-5.759, 1.09, -7.458], [-7.691, -2.188, -7.456], [-3.843, -2.207, -7.456], [-3.826, 4.425, -7.443], [-7.693, -2.221, -5.104], [-1.923, 7.773, -5.104], [-5.77, 1.11, -5.104], [-7.693, 4.442, -5.104], [-1.923, 1.11, -5.104], [-3.846, 4.442, -5.104], [-3.846, -2.221, -5.104], [-5.77, -1.11, -4.318], [-7.693, 2.221, -4.318], [-3.846, 2.221, -4.318], [-5.77, 5.552, -4.318], [-7.693, -4.442, -4.318], [-1.923, 5.552, -4.318], [-1.923, -1.11, -4.318], [-5.77, -1.11, -1.963], [-7.693, 2.221, -1.963], [-3.846, 2.221, -1.963], [-5.77, 5.552, -1.963], [-7.693, -4.442, -1.963], [-1.923, 5.552, -1.963], [-1.923, -1.11, -1.963], [-3.846, 0.0, -1.178], [-5.77, 3.331, -1.178], [-1.923, 3.331, -1.178], [-3.846, 6.662, -1.178], [-5.77, -3.331, -1.178], [-7.693, 0.0, -1.178], [-1.923, 9.993, -1.178], [-3.846, 0.0, 1.178], [-5.77, 3.331, 1.178], [-1.923, 3.331, 1.178], [-3.846, 6.662, 1.178], [-5.77, -3.331, 1.178], [-7.693, 0.0, 1.178], [-1.923, 9.993, 1.178], [-1.923, 1.11, 1.963], [-3.846, 4.442, 1.963], [-7.693, -2.221, 1.963], [-1.923, 7.773, 1.963], [-3.846, -2.221, 1.963], [-5.77, 1.11, 1.963], [-7.693, 4.442, 1.963], [-1.923, 1.11, 4.318], [-3.846, 4.442, 4.318], [-7.693, -2.221, 4.318], [-1.923, 7.773, 4.318], [-3.846, -2.221, 4.318], [-5.77, 1.11, 4.318], [-7.693, 4.442, 4.318], [-7.693, -4.442, 5.104], [-1.923, 5.552, 5.104], [-5.77, -1.11, 5.104], [-7.693, 2.221, 5.104], [-1.923, -1.11, 5.104], [-3.846, 2.221, 5.104], [-5.77, 5.552, 5.104], [-7.691, 2.212, 7.366], [-5.771, 5.582, 7.436], [-1.951, -1.129, 7.465], [-5.764, -1.117, 7.49], [-1.948, 5.588, 7.498], [-3.867, 2.18, 7.509], [-7.649, -4.458, 7.518], [-5.821, 3.358, 8.148], [-1.921, 3.332, 8.181], [-9.598, 3.255, 8.188], [-7.685, 0.043, 8.212], [-3.897, 6.671, 8.339], [-5.717, -3.323, 8.352], [-3.849, -0.047, 8.374], [-6.382, 3.479, 10.395], [-9.232, 2.648, 10.421], [-1.957, 3.341, 10.502], [-7.679, 0.58, 10.494], [-4.438, 6.952, 10.658], [-5.129, -3.038, 10.666], [-3.823, -0.548, 10.735], [-5.493, 1.455, 11.264], [-6.369, -5.252, 11.293], [-4.106, 3.571, 11.424], [-1.16, 1.305, 11.448], [-8.568, -1.454, 11.533], [-5.994, -1.096, 11.743], [-1.611, -1.1, 11.75], [-5.74, 5.309, 11.969], [-3.144, 5.942, 12.646], [-7.677, 2.456, 12.949], [-3.264, 0.727, 13.016], [-7.131, -3.04, 13.159], [-3.88, -2.163, 13.389], [-8.13, -0.204, 13.495], [-2.059, 3.376, 13.568], [-0.269, 0.772, 13.553], [-4.919, 2.972, 13.54], [-5.58, 0.5, 13.735], [-5.611, -4.765, 13.755], [-2.634, 7.945, 13.813], [-4.311, -0.521, 15.547], [-4.246, 7.347, 15.546], [-2.333, 5.15, 15.536], [-5.2, -3.231, 15.557], [-6.262, 1.732, 15.638], [-8.041, 3.902, 15.648], [-8.115, -3.87, 15.652], [-3.306, 2.261, 15.656], [-9.003, 1.293, 15.697], [-5.2, 4.576, 15.66], [-7.152, -1.146, 15.758], [-1.499, 0.094, 15.78], [-3.619, 3.995, 17.822], [-5.532, -1.596, 17.86], [-9.395, 2.867, 17.908], [-6.516, -4.39, 17.899], [-2.641, 6.752, 17.893], [-4.59, 1.2, 17.9], [-6.487, 3.418, 17.879], [-8.464, -2.139, 17.859], [-2.691, -1.044, 17.88], [-5.562, 6.195, 17.82], [-7.445, 0.625, 17.901], [-1.7, 1.75, 17.909], [-6.851, 5.07, 20.115], [-8.747, -0.438, 20.101], [-2.956, 0.619, 20.134], [-2.045, 3.414, 20.053], [-3.928, -2.147, 20.072], [-7.792, 2.311, 20.093], [-7.781, -5.504, 20.141], [-3.994, 5.655, 20.058], [-5.837, 0.083, 20.106], [-6.838, -2.695, 20.08], [-2.982, 8.401, 20.142], [-4.878, 2.848, 20.096]]}, "structure_relaxed_in_r2scan": {"lattice_angstrom": [[-1.923, 9.993, 0.0], [-7.693, -6.662, 0.0], [0.13, 5.729, 40.038]], "species": ["Sc", "Sc", "Sc", "Pd", "Pd", "Pd", "Pd", "Pd", "Pd", "Pd", "Pd", "Pd", "Si", "Si", "Sc", "Pd", "Sc", "Pd", "Sc", "Pd", "Pd", "Pd", "Pd", "Pd", "Si", "Si", "Pd", "Si", "Si", "Si", "Pd", "Sc", "Pd", "Si", "Si", "Si", "Si", "Si", "Si", "Si", "Si", "Si", "Si", "Si", "Si", "Si", "Si", "Si", "Si", "Si", "Si", "Si", "Si", "Si", "Si", "Si", "Si", "Si", "Si", "Si", "Si", "Si", "Si", "Si", "Si", "Si", "Si", "Si", "Si", "Si", "Si", "Si", "Si", "Si", "Si", "Si", "Si", "Si", "Si", "Si", "Si", "Si", "Si", "Si", "Si", "Si", "Si", "Si", "Si", "Si", "Si", "Si", "Si", "Si", "Si", "Si", "Si", "Si", "Si", "Si", "Si", "Si", "Si", "Si", "Si", "Si", "Si", "Si", "Si", "Si", "Si", "Si", "Si", "Si", "Si", "Si", "Si", "Si", "Si", "Si", "Si", "Si", "Si", "Si", "Si", "Si", "Si", "Si", "Si", "Si", "Si", "Si", "Si", "Si", "Si", "Si", "Si", "Si", "Pd", "Pd", "Si", "Si", "Si", "Pd", "Pd", "Pd", "Pd", "Sc", "Pd", "Pd", "Sc", "Pd", "Sc", "Pd", "Pd", "Si", "Si", "Si", "Pd", "Pd", "Pd", "Pd", "Pd", "Pd", "Pd", "Pd", "Pd", "Sc", "Sc", "Sc", "Pd", "Pd", "Pd", "Sc", "Sc", "Sc", "Pd", "Pd", "Pd", "Pd", "Pd", "Pd", "Pd", "Pd", "Pd", "Sc", "Sc", "Sc", "Pd", "Pd", "Pd", "Pd", "Pd", "Pd"], "cartesian_positions_angstrom": [[-5.432, -1.224, -17.85], [-9.234, 3.32, -17.813], [-3.434, 4.341, -17.756], [-2.549, -0.586, -17.798], [-2.451, 7.124, -17.774], [-7.326, 1.067, -17.762], [-6.36, -3.95, -17.759], [-5.348, 6.606, -17.714], [-6.359, 3.827, -17.721], [-4.398, 1.56, -17.741], [-1.512, 2.17, -17.654], [-8.271, -1.78, -17.625], [-3.336, 8.428, -15.935], [-7.115, 2.52, -15.756], [-6.646, 5.487, -15.615], [-3.829, -1.627, -15.451], [-8.511, -0.106, -15.598], [-5.751, 0.474, -15.542], [-2.743, 1.012, -15.58], [-4.8, 3.172, -15.489], [-3.642, 6.134, -15.47], [-6.711, -2.498, -15.39], [-9.466, 3.34, -15.163], [-1.651, 3.523, -15.177], [-7.44, -4.459, -14.014], [-5.605, -1.124, -13.867], [-7.286, 3.698, -13.646], [-3.413, 3.043, -13.582], [-2.367, 5.219, -13.598], [-2.757, -2.53, -13.542], [-4.858, 5.021, -13.352], [-5.724, 1.486, -12.979], [-5.133, -3.343, -13.151], [-7.754, -4.439, -11.592], [-2.006, -1.293, -11.555], [-7.779, 2.356, -11.554], [-5.789, -1.115, -11.46], [-1.953, 5.605, -11.329], [-3.767, 2.304, -11.29], [-5.795, 5.519, -11.232], [-0.12, -0.004, -10.757], [-7.7, 0.11, -10.703], [-3.822, -0.03, -10.694], [-1.839, 3.387, -10.547], [-5.862, -3.373, -10.597], [-5.838, 3.295, -10.523], [-3.88, 6.639, -10.448], [-0.035, -0.007, -8.347], [-7.684, 0.018, -8.308], [-3.844, 0.001, -8.295], [-1.903, 3.323, -8.204], [-5.79, -3.323, -8.237], [-5.769, 3.298, -8.189], [-3.836, 6.661, -8.142], [-7.721, 4.428, -7.489], [-1.901, 7.791, -7.468], [-1.92, 1.092, -7.469], [-5.766, 1.081, -7.456], [-7.69, -2.193, -7.457], [-3.857, -2.214, -7.461], [-3.842, 4.423, -7.441], [-7.693, -2.221, -5.104], [-1.923, 7.773, -5.104], [-5.77, 1.11, -5.104], [-7.693, 4.442, -5.104], [-1.923, 1.11, -5.104], [-3.846, 4.442, -5.104], [-3.846, -2.221, -5.104], [-5.77, -1.11, -4.318], [-7.693, 2.221, -4.318], [-3.846, 2.221, -4.318], [-5.77, 5.552, -4.318], [-7.693, -4.442, -4.318], [-1.923, 5.552, -4.318], [-1.923, -1.11, -4.318], [-5.77, -1.11, -1.963], [-7.693, 2.221, -1.963], [-3.846, 2.221, -1.963], [-5.77, 5.552, -1.963], [-7.693, -4.442, -1.963], [-1.923, 5.552, -1.963], [-1.923, -1.11, -1.963], [-3.846, 0.0, -1.178], [-5.77, 3.331, -1.178], [-1.923, 3.331, -1.178], [-3.846, 6.662, -1.178], [-5.77, -3.331, -1.178], [-7.693, 0.0, -1.178], [-1.923, 9.993, -1.178], [-3.846, 0.0, 1.178], [-5.77, 3.331, 1.178], [-1.923, 3.331, 1.178], [-3.846, 6.662, 1.178], [-5.77, -3.331, 1.178], [-7.693, 0.0, 1.178], [-1.923, 9.993, 1.178], [-1.923, 1.11, 1.963], [-3.846, 4.442, 1.963], [-7.693, -2.221, 1.963], [-1.923, 7.773, 1.963], [-3.846, -2.221, 1.963], [-5.77, 1.11, 1.963], [-7.693, 4.442, 1.963], [-1.923, 1.11, 4.318], [-3.846, 4.442, 4.318], [-7.693, -2.221, 4.318], [-1.923, 7.773, 4.318], [-3.846, -2.221, 4.318], [-5.77, 1.11, 4.318], [-7.693, 4.442, 4.318], [-7.693, -4.442, 5.104], [-1.923, 5.552, 5.104], [-5.77, -1.11, 5.104], [-7.693, 2.221, 5.104], [-1.923, -1.11, 5.104], [-3.846, 2.221, 5.104], [-5.77, 5.552, 5.104], [-7.686, 2.211, 7.37], [-5.767, 5.581, 7.429], [-1.942, -1.121, 7.454], [-5.746, -1.104, 7.504], [-1.927, 5.598, 7.506], [-3.863, 2.188, 7.506], [-7.646, -4.467, 7.526], [-5.815, 3.36, 8.148], [-1.917, 3.336, 8.169], [-9.592, 3.244, 8.213], [-7.666, 0.052, 8.252], [-3.888, 6.681, 8.311], [-5.712, -3.321, 8.34], [-3.82, -0.032, 8.392], [-6.328, 3.467, 10.4], [-9.262, 2.662, 10.463], [-1.942, 3.258, 10.488], [-7.633, 0.587, 10.553], [-4.467, 7.031, 10.602], [-5.049, -3.022, 10.631], [-3.733, -0.595, 10.754], [-5.444, 1.452, 11.256], [-6.313, -5.265, 11.239], [-4.079, 3.586, 11.428], [-1.223, 1.186, 11.422], [-8.324, -1.683, 11.514], [-5.891, -1.102, 11.768], [-1.57, -1.185, 11.913], [-5.678, 5.336, 11.948], [-2.961, 5.811, 12.253], [-7.818, 2.418, 12.904], [-3.242, 0.754, 13.07], [-7.015, -2.974, 13.282], [-3.881, -2.201, 13.411], [-8.078, -0.227, 13.383], [-2.038, 3.306, 13.499], [-0.246, 1.034, 13.516], [-4.999, 3.015, 13.515], [-5.562, 0.535, 13.761], [-5.524, -4.791, 13.718], [-2.71, 7.436, 13.9], [-4.322, -0.497, 15.552], [-4.316, 7.353, 15.634], [-2.355, 5.228, 15.439], [-5.211, -3.25, 15.558], [-6.275, 1.766, 15.625], [-8.07, 3.933, 15.611], [-8.169, -3.82, 15.667], [-3.328, 2.288, 15.611], [-8.992, 1.328, 15.604], [-5.213, 4.578, 15.701], [-7.138, -1.157, 15.713], [-1.512, 0.083, 15.678], [-3.616, 4.014, 17.782], [-5.556, -1.591, 17.835], [-9.434, 2.878, 17.833], [-6.542, -4.364, 17.884], [-2.655, 6.78, 17.873], [-4.624, 1.21, 17.879], [-6.518, 3.431, 17.856], [-8.488, -2.103, 17.824], [-2.712, -0.999, 17.855], [-5.598, 6.204, 17.837], [-7.478, 0.635, 17.846], [-1.737, 1.745, 17.858], [-6.883, 5.09, 20.089], [-8.778, -0.439, 20.08], [-2.988, 0.646, 20.104], [-2.043, 3.418, 20.011], [-3.95, -2.127, 20.035], [-7.82, 2.31, 20.034], [-7.795, -5.485, 20.091], [-3.989, 5.653, 20.029], [-5.872, 0.085, 20.071], [-6.872, -2.659, 20.056], [-2.997, 8.42, 20.095], [-4.877, 2.871, 20.061]]}}, {"contact_face": "(111)", "contact_strains_percent": [2.7, 2.7], "area_angstrom2": 115.3, "formula": "Pd73Sc26Si126", "electron_barrier_eV": 0.33, "hole_barrier_eV": 0.79, "interface_energy_J_per_m2": 0.43, "depth_of_the_deepest_atom_whose_bonding_differs_from_the_bulks_angstrom": 3.8, "k_mesh": [4, 4, 1], "largest_force_eV_per_angstrom": 0.053, "relaxation_settled": true, "thickest_mixed_layer_angstrom": 0.6, "contact_atoms": 99, "contact_atoms_over_3.6_angstrom_from_the_semiconductors": 64, "structure_from_the_learned_potential": {"lattice_angstrom": [[11.539, 0.0, 0.0], [-5.77, 9.993, 0.0], [-1.011, 0.446, 36.039]], "species": ["Sc", "Sc", "Sc", "Pd", "Pd", "Pd", "Sc", "Pd", "Pd", "Pd", "Pd", "Pd", "Pd", "Pd", "Pd", "Pd", "Sc", "Pd", "Pd", "Sc", "Sc", "Sc", "Pd", "Pd", "Pd", "Pd", "Pd", "Pd", "Pd", "Pd", "Pd", "Pd", "Si", "Si", "Si", "Si", "Si", "Si", "Si", "Si", "Si", "Sc", "Si", "Si", "Si", "Si", "Si", "Si", "Si", "Si", "Si", "Si", "Si", "Si", "Si", "Si", "Si", "Si", "Si", "Si", "Si", "Si", "Si", "Si", "Si", "Si", "Si", "Si", "Si", "Si", "Si", "Si", "Si", "Si", "Si", "Si", "Si", "Si", "Si", "Si", "Si", "Si", "Si", "Si", "Si", "Si", "Si", "Si", "Si", "Si", "Si", "Si", "Si", "Si", "Si", "Si", "Si", "Si", "Si", "Si", "Si", "Si", "Si", "Si", "Si", "Si", "Si", "Si", "Si", "Si", "Si", "Si", "Si", "Si", "Si", "Si", "Si", "Si", "Si", "Si", "Si", "Si", "Si", "Si", "Si", "Si", "Si", "Si", "Si", "Si", "Si", "Si", "Si", "Si", "Si", "Si", "Si", "Si", "Si", "Si", "Si", "Si", "Si", "Si", "Si", "Si", "Si", "Si", "Si", "Si", "Pd", "Sc", "Si", "Si", "Si", "Si", "Si", "Si", "Si", "Si", "Si", "Pd", "Pd", "Pd", "Pd", "Pd", "Pd", "Pd", "Pd", "Pd", "Pd", "Pd", "Sc", "Sc", "Pd", "Sc", "Sc", "Pd", "Pd", "Pd", "Pd", "Pd", "Pd", "Pd", "Pd", "Pd", "Pd", "Sc", "Pd", "Pd", "Sc", "Sc", "Sc", "Pd", "Pd", "Pd", "Pd", "Pd", "Pd", "Pd", "Pd", "Sc", "Sc", "Sc", "Sc", "Pd", "Pd", "Pd", "Pd", "Pd", "Pd", "Pd", "Pd", "Pd", "Pd", "Pd", "Pd", "Sc", "Sc", "Sc", "Sc", "Pd", "Pd", "Pd", "Pd"], "cartesian_positions_angstrom": [[4.871, 3.861, -14.711], [-0.848, 3.827, -14.682], [2.04, 8.833, -14.684], [9.208, 1.352, -14.716], [7.744, 3.869, -14.701], [6.298, 1.362, -14.695], [-3.758, 8.842, -14.558], [0.51, 6.377, -14.609], [1.994, 3.824, -14.611], [3.43, 1.329, -14.609], [3.464, 6.372, -14.608], [6.339, 6.367, -14.609], [-0.89, 8.843, -14.538], [-2.324, 6.352, -14.534], [4.857, 8.856, -14.539], [0.538, 1.376, -14.535], [1.915, 5.566, -12.585], [9.095, 2.967, -12.484], [7.755, 0.647, -12.476], [10.553, 0.58, -12.483], [7.769, 5.451, -12.491], [4.94, 0.552, -12.489], [6.368, 2.994, -12.41], [3.496, 2.945, -12.365], [4.975, 5.509, -12.355], [6.23, 7.966, -12.283], [1.994, 0.628, -12.281], [0.656, 8.116, -12.247], [-0.922, 5.38, -12.238], [3.467, 7.903, -12.078], [0.667, 3.054, -12.08], [-2.094, 7.878, -11.98], [2.071, 9.229, -10.67], [-1.182, 3.591, -10.672], [4.998, 3.784, -10.643], [-0.362, 6.885, -10.588], [-5.047, 9.586, -10.471], [2.381, 3.843, -10.445], [3.633, 6.032, -10.444], [-2.633, 9.616, -10.425], [-3.869, 7.48, -10.425], [7.692, 2.234, -10.157], [1.948, 9.895, -8.353], [5.712, 3.37, -8.35], [-1.825, 3.369, -8.352], [-0.048, 6.696, -8.271], [-5.721, 9.972, -8.262], [-1.954, 9.989, -8.227], [-3.856, 6.702, -8.23], [1.966, 3.361, -8.213], [3.845, 6.618, -8.209], [5.785, 1.104, -7.555], [7.709, 4.442, -7.552], [9.637, 1.104, -7.552], [0.039, 4.481, -7.455], [1.912, 7.726, -7.453], [1.924, 1.136, -7.439], [5.75, 7.768, -7.439], [-1.939, 7.786, -7.416], [3.856, 4.439, -7.376], [7.693, 4.442, -5.104], [5.77, 7.773, -5.104], [9.616, 1.11, -5.104], [0.0, 4.442, -5.104], [-1.923, 7.773, -5.104], [1.923, 1.11, -5.104], [3.846, 4.442, -5.104], [1.923, 7.773, -5.104], [5.77, 1.11, -5.104], [-1.923, 5.552, -4.318], [-3.846, 8.883, -4.318], [0.0, 2.221, -4.318], [1.923, 5.552, -4.318], [0.0, 8.883, -4.318], [3.846, 2.221, -4.318], [5.77, 5.552, -4.318], [3.846, 8.883, -4.318], [7.693, 2.221, -4.318], [-1.923, 5.552, -1.963], [-3.846, 8.883, -1.963], [0.0, 2.221, -1.963], [1.923, 5.552, -1.963], [0.0, 8.883, -1.963], [3.846, 2.221, -1.963], [5.77, 5.552, -1.963], [3.846, 8.883, -1.963], [7.693, 2.221, -1.963], [0.0, 6.662, -1.178], [-1.923, 9.993, -1.178], [1.923, 3.331, -1.178], [3.846, 6.662, -1.178], [1.923, 9.993, -1.178], [5.77, 3.331, -1.178], [-3.846, 6.662, -1.178], [0.0, 0.0, -1.178], [-1.923, 3.331, -1.178], [0.0, 6.662, 1.178], [-1.923, 9.993, 1.178], [1.923, 3.331, 1.178], [3.846, 6.662, 1.178], [1.923, 9.993, 1.178], [5.77, 3.331, 1.178], [-3.846, 6.662, 1.178], [5.77, 9.993, 1.178], [-1.923, 3.331, 1.178], [1.923, 7.773, 1.963], [5.77, 1.11, 1.963], [3.846, 4.442, 1.963], [5.77, 7.773, 1.963], [9.616, 1.11, 1.963], [7.693, 4.442, 1.963], [-1.923, 7.773, 1.963], [1.923, 1.11, 1.963], [0.0, 4.442, 1.963], [1.923, 7.773, 4.318], [5.77, 1.11, 4.318], [3.846, 4.442, 4.318], [5.77, 7.773, 4.318], [9.616, 1.11, 4.318], [7.693, 4.442, 4.318], [-1.923, 7.773, 4.318], [1.923, 1.11, 4.318], [0.0, 4.442, 4.318], [3.846, 8.883, 5.104], [7.693, 2.221, 5.104], [5.77, 5.552, 5.104], [-3.846, 8.883, 5.104], [0.0, 2.221, 5.104], [-1.923, 5.552, 5.104], [0.0, 8.883, 5.104], [3.846, 2.221, 5.104], [1.923, 5.552, 5.104], [-1.925, 5.544, 7.376], [3.851, 2.247, 7.417], [1.899, 5.567, 7.435], [-0.062, 8.864, 7.447], [5.789, 5.584, 7.453], [-3.786, 8.871, 7.455], [7.686, 2.228, 7.556], [0.016, 2.211, 7.558], [3.854, 8.9, 7.556], [-0.048, 6.637, 8.212], [-3.797, 6.645, 8.225], [3.828, 6.628, 8.248], [1.956, 3.366, 8.233], [5.74, 3.375, 8.238], [3.852, 0.063, 8.272], [1.814, 9.946, 8.339], [-5.674, 9.931, 8.343], [-1.915, 3.404, 8.349], [3.151, 8.216, 10.101], [9.657, 1.089, 10.133], [2.613, 3.752, 10.434], [5.081, 3.751, 10.441], [-0.656, 6.498, 10.452], [-3.168, 6.494, 10.459], [3.826, 5.851, 10.53], [3.862, 0.418, 10.592], [1.178, 9.592, 10.639], [-1.912, 4.185, 10.653], [-5.2, 9.411, 10.676], [3.846, 2.404, 11.989], [0.891, 7.607, 12.034], [6.856, 7.57, 12.116], [2.288, 0.105, 12.251], [5.383, 5.208, 12.31], [2.323, 5.197, 12.326], [5.379, 0.13, 12.325], [8.144, 5.055, 12.368], [-0.428, 5.063, 12.363], [9.624, 2.58, 12.408], [8.3, 0.156, 12.438], [6.804, 2.594, 12.505], [0.924, 2.607, 12.513], [10.986, 0.223, 12.504], [3.96, 7.711, 12.639], [-1.892, 7.733, 12.611], [2.423, 1.801, 14.567], [5.294, 1.816, 14.577], [2.404, 6.816, 14.595], [6.736, 4.285, 14.629], [5.362, 6.798, 14.632], [-0.423, 6.794, 14.619], [-3.361, 6.79, 14.635], [0.99, 4.299, 14.632], [8.186, 1.803, 14.685], [-1.912, 9.346, 14.659], [3.861, 4.287, 14.59], [-0.461, 1.834, 14.722], [3.87, 9.313, 14.761], [0.991, 9.255, 14.701], [-1.905, 4.312, 14.714], [-4.787, 9.264, 14.722], [2.411, 8.433, 16.918], [5.294, 3.465, 16.864], [-3.338, 8.463, 16.909], [-0.435, 3.494, 16.924], [-0.461, 8.459, 16.895], [2.435, 3.464, 16.862], [5.329, 8.45, 16.952], [8.192, 3.478, 16.912], [3.867, 0.979, 16.923], [0.995, 5.965, 16.921], [9.655, 0.976, 16.97], [6.768, 5.967, 16.936], [6.728, 0.958, 16.894], [3.862, 5.956, 16.849], [1.006, 0.963, 16.921], [-1.888, 5.976, 16.894], [5.299, 0.109, 19.164], [2.422, 5.137, 19.146], [11.099, 0.132, 19.232], [8.218, 5.157, 19.165], [2.432, 0.117, 19.198], [-0.454, 5.149, 19.176], [8.208, 0.113, 19.146], [5.301, 5.158, 19.121], [0.99, 2.627, 19.143], [-1.913, 7.639, 19.148], [6.738, 2.637, 19.094], [3.875, 7.626, 19.144], [3.843, 2.633, 19.132], [0.974, 7.624, 19.177], [9.668, 2.641, 19.157], [6.779, 7.638, 19.21]]}, "structure_relaxed_in_r2scan": {"lattice_angstrom": [[11.539, 0.0, 0.0], [-5.77, 9.993, 0.0], [-1.018, 0.446, 36.049]], "species": ["Sc", "Sc", "Sc", "Pd", "Pd", "Pd", "Sc", "Pd", "Pd", "Pd", "Pd", "Pd", "Pd", "Pd", "Pd", "Pd", "Sc", "Pd", "Pd", "Sc", "Sc", "Sc", "Pd", "Pd", "Pd", "Pd", "Pd", "Pd", "Pd", "Pd", "Pd", "Pd", "Si", "Si", "Si", "Si", "Si", "Si", "Si", "Si", "Si", "Sc", "Si", "Si", "Si", "Si", "Si", "Si", "Si", "Si", "Si", "Si", "Si", "Si", "Si", "Si", "Si", "Si", "Si", "Si", "Si", "Si", "Si", "Si", "Si", "Si", "Si", "Si", "Si", "Si", "Si", "Si", "Si", "Si", "Si", "Si", "Si", "Si", "Si", "Si", "Si", "Si", "Si", "Si", "Si", "Si", "Si", "Si", "Si", "Si", "Si", "Si", "Si", "Si", "Si", "Si", "Si", "Si", "Si", "Si", "Si", "Si", "Si", "Si", "Si", "Si", "Si", "Si", "Si", "Si", "Si", "Si", "Si", "Si", "Si", "Si", "Si", "Si", "Si", "Si", "Si", "Si", "Si", "Si", "Si", "Si", "Si", "Si", "Si", "Si", "Si", "Si", "Si", "Si", "Si", "Si", "Si", "Si", "Si", "Si", "Si", "Si", "Si", "Si", "Si", "Si", "Si", "Si", "Si", "Si", "Pd", "Sc", "Si", "Si", "Si", "Si", "Si", "Si", "Si", "Si", "Si", "Pd", "Pd", "Pd", "Pd", "Pd", "Pd", "Pd", "Pd", "Pd", "Pd", "Pd", "Sc", "Sc", "Pd", "Sc", "Sc", "Pd", "Pd", "Pd", "Pd", "Pd", "Pd", "Pd", "Pd", "Pd", "Pd", "Sc", "Pd", "Pd", "Sc", "Sc", "Sc", "Pd", "Pd", "Pd", "Pd", "Pd", "Pd", "Pd", "Pd", "Sc", "Sc", "Sc", "Sc", "Pd", "Pd", "Pd", "Pd", "Pd", "Pd", "Pd", "Pd", "Pd", "Pd", "Pd", "Pd", "Sc", "Sc", "Sc", "Sc", "Pd", "Pd", "Pd", "Pd"], "cartesian_positions_angstrom": [[4.873, 3.86, -14.74], [-0.847, 3.835, -14.712], [2.035, 8.828, -14.718], [9.214, 1.351, -14.706], [7.76, 3.849, -14.685], [6.324, 1.36, -14.683], [-3.762, 8.845, -14.619], [0.512, 6.376, -14.609], [1.992, 3.819, -14.601], [3.429, 1.326, -14.621], [3.466, 6.373, -14.601], [6.343, 6.372, -14.623], [-0.892, 8.823, -14.551], [-2.309, 6.366, -14.547], [4.868, 8.833, -14.565], [0.562, 1.375, -14.558], [1.912, 5.567, -12.573], [9.12, 2.955, -12.461], [7.778, 0.626, -12.459], [10.574, 0.564, -12.546], [7.768, 5.437, -12.544], [4.951, 0.557, -12.544], [6.355, 3.001, -12.385], [3.491, 2.938, -12.379], [4.978, 5.512, -12.378], [6.259, 7.984, -12.312], [1.991, 0.592, -12.308], [0.656, 8.098, -12.262], [-0.911, 5.386, -12.255], [3.473, 7.912, -12.077], [0.66, 3.042, -12.078], [-2.109, 7.887, -11.993], [2.017, 9.192, -10.681], [-1.177, 3.655, -10.682], [4.96, 3.806, -10.637], [-0.402, 6.905, -10.584], [-5.032, 9.573, -10.498], [2.42, 3.835, -10.442], [3.664, 5.987, -10.441], [-2.614, 9.635, -10.459], [-3.876, 7.453, -10.46], [7.688, 2.227, -10.206], [1.94, 9.89, -8.364], [5.702, 3.372, -8.351], [-1.824, 3.371, -8.364], [-0.073, 6.708, -8.271], [-5.726, 9.971, -8.28], [-1.956, 9.992, -8.24], [-3.86, 6.695, -8.242], [1.957, 3.359, -8.214], [3.84, 6.623, -8.213], [5.784, 1.103, -7.552], [7.708, 4.436, -7.552], [9.632, 1.103, -7.556], [0.032, 4.488, -7.454], [1.901, 7.726, -7.452], [1.917, 1.131, -7.442], [5.751, 7.771, -7.442], [-1.959, 7.795, -7.41], [3.852, 4.44, -7.376], [7.693, 4.442, -5.104], [5.77, 7.773, -5.104], [9.616, 1.11, -5.104], [0.0, 4.442, -5.104], [-1.923, 7.773, -5.104], [1.923, 1.11, -5.104], [3.846, 4.442, -5.104], [1.923, 7.773, -5.104], [5.77, 1.11, -5.104], [-1.923, 5.552, -4.318], [-3.846, 8.883, -4.318], [0.0, 2.221, -4.318], [1.923, 5.552, -4.318], [0.0, 8.883, -4.318], [3.846, 2.221, -4.318], [5.77, 5.552, -4.318], [3.846, 8.883, -4.318], [7.693, 2.221, -4.318], [-1.923, 5.552, -1.963], [-3.846, 8.883, -1.963], [0.0, 2.221, -1.963], [1.923, 5.552, -1.963], [0.0, 8.883, -1.963], [3.846, 2.221, -1.963], [5.77, 5.552, -1.963], [3.846, 8.883, -1.963], [7.693, 2.221, -1.963], [0.0, 6.662, -1.178], [-1.923, 9.993, -1.178], [1.923, 3.331, -1.178], [3.846, 6.662, -1.178], [1.923, 9.993, -1.178], [5.77, 3.331, -1.178], [-3.846, 6.662, -1.178], [0.0, 0.0, -1.178], [-1.923, 3.331, -1.178], [0.0, 6.662, 1.178], [-1.923, 9.993, 1.178], [1.923, 3.331, 1.178], [3.846, 6.662, 1.178], [1.923, 9.993, 1.178], [5.77, 3.331, 1.178], [-3.846, 6.662, 1.178], [5.77, 9.993, 1.178], [-1.923, 3.331, 1.178], [1.923, 7.773, 1.963], [5.77, 1.11, 1.963], [3.846, 4.442, 1.963], [5.77, 7.773, 1.963], [9.616, 1.11, 1.963], [7.693, 4.442, 1.963], [-1.923, 7.773, 1.963], [1.923, 1.11, 1.963], [0.0, 4.442, 1.963], [1.923, 7.773, 4.318], [5.77, 1.11, 4.318], [3.846, 4.442, 4.318], [5.77, 7.773, 4.318], [9.616, 1.11, 4.318], [7.693, 4.442, 4.318], [-1.923, 7.773, 4.318], [1.923, 1.11, 4.318], [0.0, 4.442, 4.318], [3.846, 8.883, 5.104], [7.693, 2.221, 5.104], [5.77, 5.552, 5.104], [-3.846, 8.883, 5.104], [0.0, 2.221, 5.104], [-1.923, 5.552, 5.104], [0.0, 8.883, 5.104], [3.846, 2.221, 5.104], [1.923, 5.552, 5.104], [-1.918, 5.535, 7.38], [3.852, 2.266, 7.417], [1.906, 5.564, 7.44], [-0.052, 8.872, 7.446], [5.791, 5.581, 7.455], [-3.778, 8.873, 7.456], [7.692, 2.219, 7.547], [0.016, 2.205, 7.549], [3.856, 8.894, 7.556], [-0.039, 6.645, 8.224], [-3.794, 6.645, 8.229], [3.833, 6.625, 8.255], [1.948, 3.363, 8.254], [5.75, 3.374, 8.255], [3.861, 0.084, 8.27], [1.816, 9.945, 8.35], [-5.663, 9.93, 8.356], [-1.915, 3.396, 8.357], [3.088, 8.18, 10.084], [9.645, 1.06, 10.211], [2.588, 3.747, 10.478], [5.095, 3.766, 10.473], [-0.675, 6.464, 10.457], [-3.146, 6.442, 10.455], [3.818, 5.846, 10.558], [3.883, 0.486, 10.582], [1.171, 9.594, 10.652], [-1.92, 4.22, 10.648], [-5.118, 9.472, 10.687], [3.856, 2.424, 12.005], [0.9, 7.587, 12.046], [6.834, 7.574, 12.094], [2.317, 0.104, 12.25], [5.354, 5.204, 12.338], [2.348, 5.178, 12.364], [5.374, 0.1, 12.317], [8.137, 5.057, 12.389], [-0.427, 5.055, 12.374], [9.623, 2.6, 12.393], [8.286, 0.138, 12.451], [6.812, 2.585, 12.55], [0.907, 2.6, 12.562], [10.991, 0.2, 12.487], [3.931, 7.691, 12.669], [-1.909, 7.724, 12.608], [2.442, 1.798, 14.568], [5.283, 1.799, 14.578], [2.392, 6.797, 14.615], [6.731, 4.29, 14.637], [5.36, 6.788, 14.644], [-0.423, 6.786, 14.605], [-3.372, 6.782, 14.626], [0.996, 4.296, 14.643], [8.192, 1.796, 14.683], [-1.909, 9.349, 14.647], [3.865, 4.295, 14.641], [-0.468, 1.81, 14.71], [3.877, 9.308, 14.748], [0.986, 9.248, 14.738], [-1.903, 4.31, 14.746], [-4.783, 9.257, 14.749], [2.412, 8.434, 16.92], [5.291, 3.457, 16.873], [-3.335, 8.455, 16.899], [-0.445, 3.482, 16.923], [-0.467, 8.451, 16.893], [2.432, 3.46, 16.877], [5.328, 8.446, 16.945], [8.19, 3.475, 16.914], [3.86, 0.977, 16.951], [0.983, 5.96, 16.945], [9.65, 0.971, 16.987], [6.76, 5.959, 16.962], [6.728, 0.96, 16.895], [3.86, 5.956, 16.874], [1.006, 0.961, 16.911], [-1.892, 5.979, 16.897], [5.299, 0.108, 19.17], [2.415, 5.134, 19.162], [11.096, 0.13, 19.215], [8.216, 5.15, 19.177], [2.434, 0.111, 19.186], [-0.452, 5.144, 19.182], [8.204, 0.113, 19.152], [5.304, 5.145, 19.137], [0.99, 2.619, 19.123], [-1.914, 7.637, 19.132], [6.737, 2.636, 19.088], [3.876, 7.624, 19.127], [3.849, 2.629, 19.146], [0.973, 7.615, 19.182], [9.663, 2.637, 19.164], [6.781, 7.634, 19.196]]}}], "notes_on_the_results": {"notes": ["the chemical potentials given are in the middle of the range that the two crystals allow; the search could add or remove atoms at those, as if from a reservoir, and the interface energy includes what that gained; had the two crystals been their only source, with pure elements left over, the same cells would give about 0.3 J/m², or less if those elements reacted in turn", "in 2 of its 3 cells the two crystals have mixed, so the interface isn't abrupt: the barrier there is that of the mixed layer found, and not of the contact's own crystal and face, and the interface energy includes the heat of that reaction, as far as this thin cell and short search let it go"]}, "run_times": ["structure search with the learned potential PET-MAD, 4 runs (174 to 225 atoms): 640 to 1,101 s each on 16 vCPUs (AMD EPYC, Intel Xeon).", "r²SCAN relaxation in our DFT code, 3 runs (174 to 225 atoms): 144 to 506 s each on 16 vCPUs (AMD EPYC, Intel Xeon).", "r²SCAN single point in our DFT code (174 atoms): 439 s on 16 vCPUs (AMD EPYC).", "r²SCAN single point in our DFT code, 2 runs (194 to 225 atoms): 359 to 494 s each on 60 vCPUs (AMD EPYC)."]}